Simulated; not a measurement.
{"formula": "Sc2Pd6Pt", "space_group": "Fmmm", "property": "Bader charges", "method": {"name": "r²SCAN, with Bader's analysis of the density", "program": "our DFT code", "known_error": "In our tests on over 100 crystals, our DFT code's and VASP's mean charges of an element differed by 0.01 e in the median, and by about 0.3 e at most, in perchlorates, where our DFT code's match a calculation with all the electrons."}, "notes": ["Sites are numbered by element in the order of the structure's list, and are given only where an element's atoms differ by 0.05 e or more.", "A Bader charge is not an oxidation state: in a salt it's usually smaller, and in an alloy it also counts how the atoms share the space.", "Our own script averages the atoms' charges, and gives any maximum of the density on a bond between two like atoms of a non-metal or metalloid to those atoms.", "Electrons between the atoms, as in an electride, count as an atom's unless the density has a maximum there.", "The values leave out spin–orbit coupling."], "structure": {"cell": {"a": 4.041, "b": 11.519, "c": 12.24}, "sites": [["Sc", "8i", 0, 0, 0.3505], ["Pd", "8h", 0, 0.3291, 0], ["Pd", "16m", 0, 0.1626, 0.1704], ["Pt", "4a", 0, 0, 0]], "relaxed_in": "r²SCAN", "starting_structure": "a calculated one from the Alexandria database"}, "values": {"mean_charges_e": {"Sc": 1.64, "Pd": -0.41, "Pt": -0.84}, "charges_of_unlike_sites_e": {"Pd1": -0.3, "Pd2": -0.46}, "mean_basin_volumes_Å3": {"Sc": 9.8, "Pd": 17.3, "Pt": 19.1}}, "ground_state": {"method": "r²SCAN", "program": "our DFT code", "energy_above_hull_meV_per_atom": 78, "magnetic_order": "none"}, "run_times": {"this_property": ["Our DFT code, r²SCAN single point with Bader charges (9 atoms, 648 k-points): 26 s on 4 vCPUs (AMD EPYC)."]}}